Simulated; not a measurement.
{"formula": "NiIr3Ga4", "space_group": "I4/mmm", "property": "optical response and colour of a metal", "method": {"name": "r²SCAN", "program": "dft", "known_error": "In our tests on 21 metals, its reflectance near 633 nm missed the measured one by 4 percentage points in the median, but by 19 to 28 in copper, TiN and AuAl₂, and in an earlier test by 38 in VN."}, "notes": ["The spectrum is that of independent particles, without local fields or spin–orbit coupling. The free electrons' damping isn't calculated, but taken as 0.1 eV. The transitions between bands are smeared by 0.1 eV, and their lifetimes, which would smooth peaks and dips, are left out.", "A reflectance is a flat surface's at normal incidence, and the colour is that of its mirror reflection in daylight. They and ε are means over polarisations. The film is free-standing and has that mean ε, and the sunlight is AM1.5G. The sphere is far smaller than the wavelength, and a value for a range is a mean over photon energy.", "The lowest plasmon is taken as the first energy at which ε₁ rises through zero with an ε₂ under 2, or under 5 if that zero is sharp. The strongest peak of energy loss can lie far higher. Over 8 eV ε₁ often grazes zero, so the plasmon can be many eV wide, and another zero could have counted. Its energy hasn't been tested against measurement."], "values": {"unscreened_plasma_energy_of_free_electrons_eV": 5.72, "least_unscreened_plasma_energy_over_polarisations_eV": 4.82, "polarisation_of_plasmon_and_onset": "along c", "lowest_plasmon_eV": 20.41, "interband_onset_eV": null, "reflectance_percent": {"450 nm": 42, "550 nm": 52, "633 nm": 57, "650 nm": 57}, "permittivity_at_633_nm": {"ε1": -1.0, "ε2": 17}, "interband_ε2": {"0.5 eV": 37, "0.75 eV": 21, "1 eV": 24, "1.25 eV": 20, "1.5 eV": 19, "2 eV": 17, "3 eV": 13, "5 eV": 7.1}, "plasmonic_quality_−ε1/ε2_at_633_nm": 0.06, "colour_CIELAB": {"L*": 78, "a*": 1, "b*": 10, "C*": 10}, "sunlight_absorbed_by_an_opaque_piece_percent": 41, "daylight_through_a_10_nm_film_percent": 28, "width_of_hyperbolic_range_eV": 0.0, "absorption_of_a_small_sphere_in_water_um2_per_um3": {"400 to 700 nm": 17, "700 to 1350 nm": 5.3}, "mean_interband_ε2_from_800_to_2500_nm": 23}, "structure": {"cell": {"a": 4.036, "c": 13.329}, "sites": [["Ni", "2a", 0, 0, 0], ["Ir", "2b", 0, 0, 0.5], ["Ir", "4e", 0, 0, 0.2415], ["Ga", "8g", 0, 0.5, 0.1232]], "relaxed_in": "r²SCAN", "starting_structure": "a calculated one from the Alexandria database"}, "ground_state": {"method": "r²SCAN", "program": "dft", "energy_above_hull_meV_per_atom": 35, "magnetic_order": "none"}, "notes_on_the_results": {"notes": ["The free electrons' plasma energy is 5.72 eV (4.8 across c and 7.2 along c). The plasmon is given for light polarised along c, where the crystal conducts best. That polarisation's ε₁ first rises through zero at 2.67 eV, but with an ε₂ of 9.4 that is too damped to count as a plasmon. The lowest zero that is sharp, or has little loss, is the plasmon at 20.41 eV.", "Up to 8 eV, the mean ε₂ of the transitions between bands has a local peak of 14 at 7.2 eV. For light polarised along c, the ε₂ of the transitions between bands is already over 1 at 0.3 eV, the lowest energy that is looked at, so no onset is given. A clear window, in which it stays under 1 just above the plasmon, is looked for only where the plasmon lies under 5 eV.", "At 633 nm, by axis, ε is 3.5 + 21i across c and −10 + 11i along c. Depending on the polarisation, it reflects 52% across c and 67% along c, a contrast of 16 points by the unrounded values.", "Between 0.5 and 5 eV, a small sphere of it in water absorbs with its most prominent peak at 4.88 eV, where its cross-section for each volume is 47 μm² per μm³ and ε is −0.04 + 7.9i for the polarisation that absorbs most. The sphere's plasmon needs ε₁ near −3.5 and a small ε₂.", "From 1.08 eV to 2.67 eV, ε₁ is negative for one polarisation and positive for another, and that is the widest of several such stretches. But to count as hyperbolic it has to be larger in size than ε₂ in both, and no such range is 0.05 eV wide. Within that stretch it comes nearest at 1.64 eV, where ε is 5.7 + 21i across c and −17 + 16i along c."]}, "run_times": {"this_property": ["r²SCAN single point with independent-particle optics (8 atoms, 576 k-points, 117 bands, k·p interpolation between the k-points): 92 s on 4 vCPUs (AMD EPYC)."]}}